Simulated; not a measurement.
{"subject": "Diffusion of one Ru adatom on Ru(0001), with a full layer of H in fcc hollows", "series": ["Adatoms on Ru(0001), with a full layer of H in fcc hollows, in which the adatom changes"], "substrate": "The cell has Ru₆₄H₁₆ and one adatom, in 10.79 × 10.79 Å at 120°, and is 22.9 Å high. The slab was cut from the bulk crystal, with 4 atomic layers. The lowest 2 are held at the bulk's places. Its lattice constants are r²SCAN+rVV10's. The clean slab was relaxed in each semilocal method, also from one random shake, which found nothing lower by over 0.02 eV.", "method": {"r²SCAN+rVV10": "Plane-wave PAW in the DFT code, with a cutoff of 510 eV (the middle of a smooth one), 3 × 3 k-points centred on Γ, Gaussian smearing of 0.15 eV extrapolated to zero, and a dipole correction. Spin is collinear, with a free moment. Each site and saddle is converged to 0.03 eV/Å on DFT's own forces, and each saddle's DFT curvature along its path is negative or nearly zero, unless a doubt says otherwise. Forces had an SCF tolerance of 1e-6 eV an atom, which is looser than the default. Each energy had the default, and the program's search for lower electronic states.", "rev-vdW-DF2": "Converged in the same way in the same cell, with a cutoff of 510 eV. r²SCAN+rVV10's points didn't give its barriers, so it had a search of its own, from those paths.", "RPBE": "Converged in the same way in the same cell, with a cutoff of 510 eV. r²SCAN+rVV10's points didn't give its barriers, so it had a search of its own, from those paths.", "search": "The learned potential PET-MAD-S v1.6.0 and then PET-OMat-S v1.0.0, corrected to this case's 21 r²SCAN+rVV10 points, proposed the structures. From 6 unlike places it found 5 sites and traced 7 paths between sites. Exchange with the surface's atoms isn't covered. Every energy here is DFT's, but which sites a saddle joins, and the stability of each point in other directions, rest on that corrected potential.", "left_out": "The energies have no zero-point or thermal part, and no spin–orbit coupling. The cell is neutral, and the surface has no defects but those named."}, "known_errors": ["Against 87 measured barriers on flat faces, mostly of metals, r²SCAN+rVV10's median error is 26% (0.08 eV), more often too high than too low, which misses our mark of 20%. Between cases that share an adatom or a substrate and differ by over 0.1 eV, it has the right order in 169 of 186 pairs, with a mean error of 47% of the mean difference. The measurements have errors too, and those of different laboratories sometimes differ severalfold. Only 9 of them aren't on metals (Ge(001), Si(001), TiO2(110), graphene), and there the median error is 31% (0.09 eV), or 26% in PBEsol.", "Against 26 measured adsorption energies of metal atoms, nearly all on metals, r²SCAN+rVV10's median error is 26% (0.53 eV; always guessing the measured median gives 15%), and it binds too strongly in 21. That misses our mark of 10%.", "A harder search from other starts, begun on another potential, was made for 19 random cases of this sort (4 slower ones, on the less symmetric faces above all, had not ended, and may do worse). It changed 1 of 18 barriers by over 0.03 eV (+0.12 eV), and 3 more had a value in only one of the searches. Rearranged structures are only met by chance, and it met one over 0.1 eV below the usual search's lowest in 4 of those cases. In one its lowest site was 0.1 eV (3%) lower.", "Thicker or wider slabs of this sort weren't tried with an adatom."], "meanings": "An adsorption energy is from the clean slab and the free atom, and is negative where the atom binds. A barrier for hopping is the highest saddle on the lowest route that was found from the adatom's lowest site to a copy of it, less that site's energy. A structure counts as rearranged, and not as a site, if an atom of the slab has left its place, or if the adatom lies over 2 Å below where it would touch the slab from above (by covalent radii). Hydrogen isn't counted in that height, and at a site the hydrogens may have turned, and one may have left its atom, by up to 4.2 Å.", "doubts": ["Some of these results are doubtful; see the notes after them."], "energies_eV": {"barrier for hopping, in the easiest direction": {"r²SCAN+rVV10": 0.358, "rev-vdW-DF2": 0.459, "RPBE": 0.388}, "adsorption energy": {"r²SCAN+rVV10": -3.891, "rev-vdW-DF2": -4.423, "RPBE": -3.433}}, "agreement_between_methods": ["The barrier for hopping spans 0.101 eV among these 3 methods, or 25% of their mean size.", "The adsorption energy spans 0.990 eV among these 3 methods, or 25% of their mean size.", "They agree on the sign of each energy that more than one of them gives."], "rates_per_second": {"about": "At 25, 100, 250 and 400 °C, for crossing one copy of that saddle from the site that its barrier counts from, by transition-state theory with no tunnelling or recrossing. Every method takes r²SCAN+rVV10's prefactors, which treat the adatom alone, on a held slab, as a quantum harmonic oscillator. The prefactors haven't been checked against measurements, and an error of 0.1 eV in a barrier changes a rate 49-fold at 25 °C and 5.6-fold at 400 °C.", "hopping, in the easiest direction": {"prefactor": "1.8e12, 1.8e12, 1.8e12, 1.8e12 (from vibrations of 3.1, 3.7 and 5.3 THz at the site, and 5.4 and 6.2 THz across the saddle)", "r²SCAN+rVV10": "1.6e6, 2.6e7, 6.5e8, 3.8e9", "rev-vdW-DF2": "3.1e4, 1.1e6, 6.9e7, 6.7e8", "RPBE": "5.0e5, 1.0e7, 3.3e8, 2.3e9", "fastest_over_slowest": "51, 23, 9.4, 5.7"}}, "routes_in_r²SCAN+rVV10": {"barrier for hopping, in the easiest direction": "Routes of this height span the whole plane. On the corrected potential one of them has 5 moves, of 0.3, 1.2, 0.3, 0.5 and 0.5 Å, and advances by (2.7, 0.0) Å."}, "sites_and_saddles_in_r²SCAN+rVV10": {"lowest site": {"nearest_neighbours_A": "1 H at 1.81, 1 H at 2.01, 1 H at 2.02, 2 Ru at 2.44, 1 Ru at 2.78", "height_over_the_clean_slab's_outermost_atom_A": 0.89, "most_displaced_atom_of_the_slab": "H, by 1.04 Å, with its neighbours 1 Ru at 1.80, 1 Ru at 1.81 Å", "adatom's_Bader_charge_e": 0.32, "adatom's_Hirshfeld_moment_muB": 1.87, "cell's_moment_muB": 3.34, "change_in_the_work_function_eV": -0.57, "atoms_around_the_adatom_A": "Ru 0.00 0.00 0.00; H 0.00 -1.80 -0.18; H 1.30 1.35 -0.74; H -1.30 1.35 -0.74; Ru -1.42 -0.28 -1.97; Ru 1.42 -0.28 -1.97; Ru 0.00 2.05 -1.87; H -2.73 -1.07 -0.88; H 2.73 -1.07 -0.88; Ru 0.00 -2.55 -1.81; H 0.00 3.61 -0.88; H -1.34 -3.39 -0.88; H 1.34 -3.39 -0.88; Ru -2.71 2.08 -1.91; Ru 2.71 2.08 -1.92; Ru 0.00 0.52 -4.05"}, "saddle of the hop": {"energy_over_the_lowest_site_eV": 0.358, "nearest_neighbours_A": "1 H at 1.59, 1 Ru at 2.43, 2 H at 2.55, 2 Ru at 2.69", "height_over_the_clean_slab's_outermost_atom_A": 1.05, "most_displaced_atom_of_the_slab": "H, by 1.59 Å, with its neighbours 1 Ru at 1.59 Å", "adatom's_Bader_charge_e": 0.29, "adatom's_Hirshfeld_moment_muB": 1.95, "cell's_moment_muB": 2.83, "change_in_the_work_function_eV": -0.62, "adatom's_rough_share_of_the_motion_along_the_path": 0.77, "atoms_around_the_adatom_A": "Ru 0.00 0.00 0.00; H 0.00 1.59 0.03; Ru 0.00 -1.12 -2.15; H 1.33 -1.90 -1.04; H -1.33 -1.91 -1.04; Ru 1.31 1.18 -2.03; Ru -1.31 1.18 -2.03; H 2.70 0.44 -1.03; H -2.70 0.44 -1.03; H -1.38 2.79 -1.08; H 1.38 2.79 -1.08; Ru 2.69 -1.13 -2.06; Ru -2.69 -1.13 -2.06; Ru 0.00 3.56 -2.08"}, "other site 1": {"energy_over_the_lowest_site_eV": 0.042, "nearest_neighbours_A": "1 H at 1.62, 2 H at 2.24, 2 Ru at 2.39", "height_over_the_clean_slab's_outermost_atom_A": 0.9, "most_displaced_atom_of_the_slab": "H, by 1.79 Å, with its neighbours 1 Ru at 1.62 Å", "adatom's_Bader_charge_e": 0.31, "adatom's_Hirshfeld_moment_muB": 1.39, "cell's_moment_muB": 2.58, "change_in_the_work_function_eV": -0.29, "atoms_around_the_adatom_A": "Ru 0.00 0.00 0.00; H 1.25 0.71 0.74; H -0.80 -1.93 -0.80; H -2.07 0.26 -0.80; Ru -0.72 1.20 -1.94; Ru 0.68 -1.22 -1.94; Ru 1.93 1.11 -1.87; H -0.72 2.73 -0.88; H 2.01 -1.99 -0.88; Ru -2.05 -1.19 -1.88; H 1.98 2.69 -0.90; H 3.33 0.37 -0.90; H -3.40 -1.96 -0.88; Ru 0.63 3.50 -1.92; Ru 3.35 -1.20 -1.92; Ru -3.43 1.14 -1.93; Ru -0.73 -3.55 -1.93; Ru -0.73 -0.42 -4.06"}, "other site 2": {"energy_over_the_lowest_site_eV": 0.097, "nearest_neighbours_A": "3 H at 1.84, 3 Ru at 2.57", "height_over_the_clean_slab's_outermost_atom_A": 0.99, "most_displaced_atom_of_the_slab": "H, by 0.25 Å", "adatom's_Bader_charge_e": 0.26, "adatom's_Hirshfeld_moment_muB": 1.71, "cell's_moment_muB": 2.88, "change_in_the_work_function_eV": -0.66, "atoms_around_the_adatom_A": "Ru 0.00 0.00 0.00; H 1.45 0.83 -0.76; H 0.00 -1.67 -0.76; H -1.45 0.84 -0.76; Ru 0.00 1.57 -2.03; Ru 1.36 -0.79 -2.03; Ru -1.36 -0.79 -2.03; H 0.00 3.13 -1.00; H 2.71 -1.56 -1.00; H -2.71 -1.56 -1.00; Ru 2.70 1.56 -2.01; Ru -2.70 1.56 -2.01; Ru 0.00 -3.12 -2.01; Ru 0.00 0.00 -4.16"}}, "in_the_other_searches": {"rev-vdW-DF2": {"lowest site": {"nearest_neighbours_A": "1 H at 1.63, 1 H at 2.05, 1 H at 2.07, 2 Ru at 2.37", "size_of_the_adatom's_moment_muB": 0.0}, "saddle of the easiest hop": {"nearest_neighbours_A": "1 H at 1.59, 1 Ru at 2.40, 2 H at 2.55, 2 Ru at 2.68", "size_of_the_adatom's_moment_muB": 1.1}}, "RPBE": {"lowest site": {"nearest_neighbours_A": "3 H at 1.69, 3 Ru at 2.68", "size_of_the_adatom's_moment_muB": 0.0}, "saddle of the easiest hop": {"nearest_neighbours_A": "1 H at 1.59, 1 Ru at 2.44, 2 H at 2.56, 2 Ru at 2.71", "size_of_the_adatom's_moment_muB": 1.39}}}, "clean_surface": {"work_function_eV": {"r²SCAN+rVV10": 5.06, "rev-vdW-DF2": 5.17, "RPBE": 4.83}, "top_layer's_d_band_centre_from_the_Fermi_level_eV": {"r²SCAN+rVV10": {"Ru": -1.83}}}, "free_atom": {"moment_muB": {"r²SCAN+rVV10": 4.0, "rev-vdW-DF2": 4.0, "RPBE": 4.0}}, "notes_on_the_results": {"doubts": ["The search met a structure in which the atom has gone beneath the surface, or displaced or reacted with its atoms, and which is 0.05 eV lower in rev-vdW-DF2 and 0.13 eV lower in RPBE. So any barriers are those of a metastable adatom, and the barrier to that structure, which wasn't calculated, may be lower.", "At the saddle of the hop one Ru–H bond has gone from 1.87 to 2.47 Å, with that H 1.59 Å from the adatom. So that barrier is of a move that breaks or stretches such a bond, and only the corrected potential says that it's remade afterwards.", "The methods give the adatom unlike spins at its lowest site, with 1.9 μB in r²SCAN+rVV10, 0.0 μB in rev-vdW-DF2 and 0.0 μB in RPBE."]}, "run_times": ["r²SCAN+rVV10 relaxation of a clean slab (80 atoms): 441 s on 16 vCPUs (AMD EPYC).", "search for sites and paths on the learned potential PET-MAD-S v1.6.0 (81 atoms): 103 s on 8 vCPUs (AMD EPYC).", "r²SCAN+rVV10 single points that steer the search in the DFT code, 5 runs (81 atoms): 89 to 237 s each on 16 vCPUs (AMD EPYC).", "search for sites and paths on the learned potential PET-OMat-S v1.0.0, corrected to the DFT points so far, 10 runs (81 atoms): 132 to 643 s each on 8 vCPUs (AMD EPYC, Intel Xeon).", "r²SCAN+rVV10 points that settle a minimum, and its search for lower states, in the DFT code, 3 runs (81 atoms): 455 to 713 s each on 16 vCPUs (AMD EPYC).", "r²SCAN+rVV10 points that settle a saddle, and its search for lower states, in the DFT code (81 atoms): 548 s on 16 vCPUs (AMD EPYC).", "r²SCAN+rVV10 single point of a clean slab, with the search for lower states, in the DFT code (80 atoms): 426 s on 16 vCPUs (AMD EPYC).", "r²SCAN+rVV10 states of a free atom in the DFT code (1 atoms): 43 s on 8 vCPUs (AMD EPYC).", "r²SCAN+rVV10 single points for the adatom's vibrations in the DFT code, 2 runs (81 atoms): 434 to 470 s each on 16 vCPUs (AMD EPYC).", "rev-vdW-DF2 relaxation of a clean slab, 2 runs (80 atoms): 35 to 281 s each on 16 vCPUs (AMD EPYC).", "rev-vdW-DF2 single point of a clean slab, with the search for lower states, in the DFT code (80 atoms): 289 s on 16 vCPUs (AMD EPYC).", "rev-vdW-DF2 states of a free atom in the DFT code (1 atoms): 30 s on 8 vCPUs (AMD EPYC).", "rev-vdW-DF2 points that settle a saddle, and its search for lower states, in the DFT code (81 atoms): 327 s on 16 vCPUs (AMD EPYC).", "rev-vdW-DF2 points that settle a minimum, and its search for lower states, in the DFT code, 5 runs (81 atoms): 377 to 841 s each on 16 vCPUs (AMD EPYC).", "rev-vdW-DF2 single points that steer the search in the DFT code (81 atoms): 131 s on 16 vCPUs (AMD EPYC).", "RPBE relaxation of a clean slab, 2 runs (80 atoms): 30 to 266 s each on 16 vCPUs (AMD EPYC).", "RPBE single point of a clean slab, with the search for lower states, in the DFT code (80 atoms): 233 s on 16 vCPUs (AMD EPYC).", "RPBE states of a free atom in the DFT code (1 atoms): 18 s on 8 vCPUs (AMD EPYC).", "RPBE points that settle a saddle, and its search for lower states, in the DFT code (81 atoms): 445 s on 16 vCPUs (AMD EPYC).", "RPBE points that settle a minimum, and its search for lower states, in the DFT code, 4 runs (81 atoms): 389 to 737 s each on 16 vCPUs (AMD EPYC).", "RPBE single points that steer the search in the DFT code (81 atoms): 71 s on 16 vCPUs (AMD EPYC)."]}